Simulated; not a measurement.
{"formula": "Cs2PdAs2", "space_group": "Cmcm", "property": "Seebeck coefficient against doping and temperature", "of": {"carriers": "electrons"}, "method": {"name": "Boltzmann equation at a constant relaxation time, on r²SCAN's bands with spin–orbit coupling and without rVV10", "program": "The DFT code and BoltzTraP2 26.3.1", "known_error": "In our tests on 18 doped crystals with gaps under 1 eV in r²SCAN, it missed 76 measured coefficients by 24 μV/K in the median, and nine in ten by under 100."}, "notes": ["BoltzTraP2 interpolated the bands from 360 k-points that symmetry leaves distinct, and misses further points near the edges by about 1 meV.", "Each mass is that of one parabolic band with as many electrons and the same conductivity or Seebeck coefficient. Those are of the electrons alone, and count the undoped crystal's own among them.", "The values without an axis are for grains of all orientations side by side.", "While one sign of carrier conducts, the coefficient depends on how the relaxation time changes with energy, and not on its length. The second set of values has scattering in proportion to the density of states, which in doped crystals missed measurements by more, nearly always falling short, and sometimes had the wrong sign.", "The highest power factor is sought among the dopings of 10¹⁷ to 10²¹ per cm³ that give the coefficient the carriers' own sign, and leave the Fermi level within 0.5 eV of the gap.", "Doping only moves the Fermi level in the static crystal's bands, which is crude at 10²¹ per cm³. Phonon drag and polarons are left out, and whether the crystal can be so doped or so heated isn't calculated."], "caution": "Some of these results are doubtful; see the notes after them.", "structure": {"cell": {"a": 6.997, "b": 14.956, "c": 6.332}, "sites": [["Cs", "4c", 0, 0.2081, 0.25], ["Cs", "4c", 0, 0.5893, 0.25], ["Pd", "4a", 0, 0, 0], ["As", "8g", 0.1714, 0.8979, 0.25]], "relaxed_in": "r²SCAN+rVV10", "starting_structure": "a calculated one from the Materials Project"}, "values": {"net_doping_per_cm3": [1e+18, 1e+19, 1e+20, 1e+21], "seebeck_coefficient_microvolt_per_K": {"300 K": [-593, -396, -210, -68], "600 K": [-685, -488, -292, -111], "900 K": [-400, -519, -332, -141]}, "seebeck_coefficient_with_scattering_by_density_of_states_microvolt_per_K": {"300 K": [-522, -325, -145, -67], "600 K": [-635, -438, -247, -95], "900 K": [-481, -486, -298, -117]}, "seebeck_coefficient_by_axis_microvolt_per_K": {"a": {"300 K": [-608, -411, -225, -72], "600 K": [-695, -497, -301, -109], "900 K": [-606, -527, -333, -134]}, "b": {"300 K": [-566, -369, -181, -61], "600 K": [-663, -466, -272, -111], "900 K": [-614, -516, -323, -142]}, "c": {"300 K": [-585, -388, -201, -62], "600 K": [-677, -482, -287, -114], "900 K": [-57, -501, -338, -156]}}, "conductivity_over_relaxation_time_1e18_per_ohm_m_s": {"300 K": [0.033, 0.33, 3.1, 25], "600 K": [0.027, 0.27, 2.7, 24], "900 K": [0.053, 0.25, 2.4, 22]}, "conductivity_over_relaxation_time_by_axis_1e18_per_ohm_m_s": {"a": {"300 K": [0.051, 0.5, 5.0, 47], "600 K": [0.047, 0.47, 4.7, 43], "900 K": [0.08, 0.44, 4.3, 39]}, "b": {"300 K": [0.019, 0.19, 1.7, 9.2], "600 K": [0.013, 0.13, 1.2, 9.4], "900 K": [0.02, 0.11, 1.0, 8.9]}, "c": {"300 K": [0.028, 0.28, 2.6, 19], "600 K": [0.022, 0.22, 2.1, 18], "900 K": [0.06, 0.2, 1.9, 17]}}, "undoped_seebeck_coefficient_microvolt_per_K": {"600 K": -237, "900 K": -200}, "undoped_seebeck_coefficient_with_scattering_by_density_of_states_microvolt_per_K": {"600 K": -456, "900 K": -356}, "undoped_seebeck_coefficient_by_axis_microvolt_per_K": {"a": {"600 K": -783, "900 K": -555}, "b": {"600 K": -809, "900 K": -584}, "c": {"600 K": 342, "900 K": 208}}, "undoped_conductivity_over_relaxation_time_1e18_per_ohm_m_s": {"600 K": 0.0011, "900 K": 0.044}, "undoped_conductivity_over_relaxation_time_by_axis_1e18_per_ohm_m_s": {"a": {"600 K": 0.0013, "900 K": 0.056}, "b": {"600 K": 0.00035, "900 K": 0.014}, "c": {"600 K": 0.0016, "900 K": 0.062}}, "undoped_carriers_of_each_sign_per_cm3": {"600 K": 2.4e+16, "900 K": 1.2e+18}, "fermi_level_above_the_conduction_band_bottom_eV": {"300 K": [-0.11, -0.05, 0.02, 0.14], "600 K": [-0.29, -0.17, -0.04, 0.13], "900 K": [-0.44, -0.3, -0.12, 0.1]}, "conductivity_mass_in_electron_masses": {"300 K": [0.86, 0.87, 0.9, 1.1], "600 K": [1.0, 1.0, 1.1, 1.2], "900 K": [1.2, 1.2, 1.2, 1.3]}, "seebeck_mass_in_electron_masses": {"300 K": [2.2, 2.2, 2.3, 2.3], "600 K": [2.2, 2.2, 2.2, 2.0], "900 K": [2.1, 2.1, 2.0, 1.9]}, "highest_power_factor_over_relaxation_time_1e10_W_per_m_K2_s": {"300 K": 16, "600 K": 33, "900 K": 45}, "doping_at_that_power_factor_per_cm3": {"300 K": 3e+20, "600 K": 5e+20, "900 K": 7e+20}, "seebeck_coefficient_at_that_power_factor_microvolt_per_K": {"300 K": -133, "600 K": -166, "900 K": -175}, "gap_of_these_bands_eV": 0.98}, "ground_state": {"method": "r²SCAN+rVV10", "program": "dft", "energy_above_hull_meV_per_atom": 0, "magnetic_order": "none"}, "notes_on_the_results": {"notes": ["The undoped crystal's own electrons and holes change the coefficient by 10 μV/K or more up to 10¹⁹ per cm³ at 900 K, and the second set's often at heavier doping and lower temperature too. Those values hang on the gap, and on giving electrons and holes the same relaxation time. r²SCAN usually makes a gap too narrow. HSE06 gives these bands a gap of 1.40 eV.", "The bands have a gap of 0.98 eV, against a gap of 1.00 eV without spin–orbit coupling.", "Within 0.3 eV of their bottom, the conduction bands have minima at a point near k = (0.57, 0, 0.3) (4 valleys), at Γ (one valley, 0.11 eV higher), at a point near k = (0.35, 0.98, 0.5) (2 valleys, 0.24 eV higher) and at the zone-boundary point k = (0.5, 0.5, 0) (one valley, 0.30 eV higher). Here k is in the reciprocal axes of the conventional cell. Valleys with a barrier of under 15 meV between them count as one.", "The undoped values hang on the gap, and the coefficient above all on the assumption that electrons and holes have the same relaxation time. At 600 K they hold only for a perfect crystal, since a real one's defects can outnumber so few carriers. At 300 K the gap is too wide for the sums to give them.", "The remaining notes are on the crystal's structure and ground state.", "At its size, the gap in r²SCAN+rVV10 is typically 20 to 40% too narrow, by our tests, and can be under half the real one."]}, "run_times": {"this_property": ["r²SCAN single point, 2 runs (10 atoms): 9 s (36 k-points) and 14 s (120 k-points) on 4 vCPUs (AMD EPYC).", "r²SCAN single point with band energies, 3 runs (10 atoms, 36 k-points): from 7 s (bands at 15 k-points) to 12 s (bands at 52 k-points) on 4 vCPUs (AMD EPYC), summing to 30 s.", "r²SCAN+SOC single point with band energies, 3 runs (10 atoms, 36 k-points): from 16 s (bands at 27 k-points) to 81 s (bands at 176 k-points) on 16 vCPUs, summing to 2.4 min.", "BoltzTraP2, band interpolation and Boltzmann transport (10 atoms, 9 bands, 360 irreducible k-points): 4 s on 4 vCPUs (AMD EPYC).", "BoltzTraP2, band interpolation and search for valleys (10 atoms, 9 bands, 360 irreducible k-points): 3 s on 4 vCPUs (AMD EPYC).", "Together these used 43 vCPU-minutes."]}}